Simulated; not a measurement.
{"formula": "ZnIn2SnP4", "space_group": "I-42m", "property": "lattice thermal conductivity", "of": {"temperature_K": 600}, "method": {"name": "the phonons' Boltzmann equation with three-phonon, four-phonon and isotope scattering, and wave-like tunnelling between branches, on forces from r²SCAN", "program": "The DFT code, phono3py 4.13 and FourPhonon 1.3, with our own scripts for the force constants", "known_error": "In our test of r²SCAN near 300 K on 44 crystals that are bonded in three dimensions, it lay typically 13% above single crystals' measured values and 50% above polycrystals', and one in ten was off by a factor of 2."}, "notes": ["The crystal is taken as perfectly ordered, and any mixing of its elements on one kind of site, as in a solid solution, would usually lower the conductivity, and greatly if their masses differ widely.", "The conductivity is a mean over directions, for the perfect lattice as it is at 0 K, whether or not that survives to this temperature.", "The force constants were fitted to the forces in 140 randomly displaced supercells, with Born charges found by perturbation theory with r²SCAN.", "The strongest bonds set the cubic forces' share, which says little of a loosely held atom.", "The carriers' medians are weighted by the heat that each mode carries, and that of the free path needn't be the product of the other two. These medians follow whichever modes still carry the heat, so more scattering can raise them.", "Branches are counted from the lowest at each wavevector.", "The phonons' mesh has 1,210 wavevectors, and a listed mode's share of the heat is that of all its equivalent wavevectors together. The modes nearest Γ also stand for the longer waves that the mesh misses, so their shares, and those of the lowest frequencies, depend on the mesh. The four-phonon rates are sampled at random, so the lifetime and share of a mode that is scattered mostly that way can be far off.", "Tunnelling between branches is in the conductivity, and is left out of the shares of the heat and of the medians.", "The grains' walls are taken to scatter every phonon. The values by axis within one grain have the bulk crystal's tunnelling.", "Wavevectors q are in the reciprocal axes of the conventional cell.", "The values leave out spin–orbit coupling."], "values": {"conductivity_W_per_m_K": 16, "conductivity_by_axis_W_per_m_K": {"a": 15, "b": 15, "c": 16}, "isotopically_pure_conductivity_W_per_m_K": 16, "conductivity_in_100_nm_grains_W_per_m_K": 6.3, "conductivity_by_axis_within_one_100_nm_grain_W_per_m_K": {"a": 6.5, "b": 6.5, "c": 6.0}, "frequency_below_which_heat_is_carried_in_100_nm_grains_cm-1": {"50%": 62, "90%": 115}, "percent_of_heat_by_the_lowest_three_branches_in_100_nm_grains": 61, "lattice_thermal_diffusivity_mm2_per_s": 9.3, "isochoric_heat_capacity_MJ_per_m3_K": 1.67, "heat_carriers": {"median_free_path_nm": 180, "median_speed_km_per_s": 2.6, "median_lifetime_ps": 66, "percent_of_heat_capacity_that_carries_half_the_heat": 1.1}, "frequency_below_which_heat_is_carried_cm-1": {"50%": 50, "90%": 99}, "percent_of_heat_by_frequency_cm-1": {"0 to 20": 10, "20 to 40": 24, "40 to 60": 35, "60 to 80": 14, "80 to 100": 7, "100 to 120": 6, "over 120": 4}, "percent_of_heat_by_branch": {"1": 29, "2": 27, "3": 25, "4": 1, "5": 2, "6": 2, "7 to 24": 14}, "modes_that_carry_the_most_heat": [{"branch": 3, "at": "q = (1/11, 0, 0)", "equivalent_wavevectors": 4, "frequency_cm-1": 25, "speed_km_per_s": 4.7, "lifetime_ps": 260, "percent_of_heat": 4.5}, {"branch": 3, "at": "q = (1/11, 1/11, 1/5)", "equivalent_wavevectors": 8, "frequency_cm-1": 51, "speed_km_per_s": 5.2, "lifetime_ps": 110, "percent_of_heat": 3.9}, {"branch": 3, "at": "q = (1/11, 0, 1/5)", "equivalent_wavevectors": 8, "frequency_cm-1": 40, "speed_km_per_s": 5.0, "lifetime_ps": 84, "percent_of_heat": 3.1}, {"branch": 1, "at": "q = (1/11, 0, 1/5)", "equivalent_wavevectors": 8, "frequency_cm-1": 18, "speed_km_per_s": 2.3, "lifetime_ps": 300, "percent_of_heat": 2.3}, {"branch": 1, "at": "q = (1/11, 0, 0)", "equivalent_wavevectors": 4, "frequency_cm-1": 16, "speed_km_per_s": 3.0, "lifetime_ps": 300, "percent_of_heat": 2.2}, {"branch": 3, "at": "q = (0, 0, 1/5)", "equivalent_wavevectors": 2, "frequency_cm-1": 28, "speed_km_per_s": 4.8, "lifetime_ps": 180, "percent_of_heat": 1.9}, {"branch": 3, "at": "q = (1/11, 1/11, 0)", "equivalent_wavevectors": 4, "frequency_cm-1": 38, "speed_km_per_s": 4.9, "lifetime_ps": 110, "percent_of_heat": 1.9}, {"branch": 2, "at": "q = (1/11, 0, 0)", "equivalent_wavevectors": 4, "frequency_cm-1": 17, "speed_km_per_s": 3.1, "lifetime_ps": 230, "percent_of_heat": 1.8}], "heat_capacity_weighted_anharmonic_linewidth_percent_of_frequency": 0.93, "cubic_forces_at_classical_thermal_displacements_percent_of_harmonic": 24, "four_phonon_percent_of_heat_carrying_phonons_scattering": 32, "tunnelling_percent_of_conductivity": 1}, "structure": {"cell": {"a": 5.775, "c": 11.587}, "sites": [["Zn", "2a", 0, 0, 0], ["In", "4d", 0, 0.5, 0.25], ["Sn", "2b", 0, 0, 0.5], ["P", "8i", 0.2401, 0.2401, 0.1189]], "relaxed_in": "r²SCAN", "starting_structure": "a calculated one, made by putting other elements into a structure from the Materials Project or the Crystallography Open Database and relaxing it with the learned potential PET-OMat"}, "ground_state": {"method": "r²SCAN", "program": "dft", "energy_above_hull_meV_per_atom": 8, "magnetic_order": "none"}, "notes_on_the_results": {"notes": ["The conductivity would be 60% higher without four-phonon scattering, and 1% lower in the relaxation-time approximation.", "Our own correction for the longest sound waves, which phono3py's mesh samples poorly, gives 11% of the conductivity.", "By the fitted force constants, the lowest optical mode at Γ is 77 cm⁻¹, moving the atoms mostly perpendicular to c, with 41% of its kinetic energy on In, 24% on Sn, 21% on Zn and 15% on P; and the lowest mode of the waves that double the cell, at q = (1/2, 1/2, 0), is 55 cm⁻¹, moving the atoms mostly perpendicular to c, with 83% of its kinetic energy on In and 17% on P.", "A separate calculation of its harmonic spectrum, by frozen waves, found no imaginary mode at its own wavevectors.", "The remaining notes are on the crystal's structure and ground state.", "At its size, the gap in r²SCAN is typically 20 to 40% too narrow, by our tests, and can be under half the real one."]}, "run_times": {"this_property": ["Drawing of randomly displaced supercells: 2 s on 4 vCPUs (AMD EPYC).", "r²SCAN single point, 80 runs: from 8 s (32 atoms, 12 k-points) to 15 s (40 atoms, 12 k-points) on 16 vCPUs (AMD EPYC), summing to 15 min.", "r²SCAN single point, 64 runs: from 12 s (24 atoms, 9 k-points) to 40 s (32 atoms, 9 k-points) on 4 vCPUs (AMD EPYC), summing to 22 min.", "r²SCAN DFPT permittivity and Born charges with their ground state (8 atoms, 147 k-points, 8×8×8 k-mesh for the density and further k-points of its own for the field's response): 76 s on 16 vCPUs (AMD EPYC).", "phono3py and FourPhonon, phonon Boltzmann transport with three-phonon scattering and randomly sampled four-phonon processes, after a fit of force constants to given forces (8 atoms, 1,210 three-phonon q-points): 2.8 min on 16 vCPUs (AMD EPYC).", "Together these used 6.6 vCPU-hours."]}}